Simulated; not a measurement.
{"formula": "Na2CaHfSe4", "space_group": "P2/m", "property": "relaxed structure and formation energy", "method": {"name": "r²SCAN", "program": "dft", "known_error": "On compounds other than oxides and halides in our tests, it missed measured formation enthalpies by 0.06 eV per atom and volumes by 1.6% on average. Its competing phases and elements may have used any of our builds. Put on one zero, their energies agreed within 0.13 meV per atom in nine of ten, but about one magnetic run in fifty ended in another state."}, "notes": ["A learned potential took the relaxation's first steps, and DFT finished it. No distortion of lower symmetry was looked for, except any that an order of spins or orbitals brings, so the crystal may be unstable against one.", "The values with spin–orbit coupling rest on a further run, with no atom moved. All the others leave it out.", "The hull is built from a list of measured and predicted phases of these elements, in the same method. Most of those were relaxed by a learned potential and then loosely by DFT, which in a few left the potential's cell as it was.", "In our tests the cohesive energies of 22 transition metals missed by 0.4 eV per atom on average, and a compound carries its elements' errors in proportion.", "A label such as Na1 counts that element's sites, in the structure's order.", "The formation energy is relative to bcc Na, fcc Ca, hcp Hf and trigonal Se.", "Our list of phases has no other structure of this formula, so none was compared.", "The gap in r²SCAN is typically 20 to 30% too narrow, by our tests."], "structure": {"cell": {"a": 7.076, "b": 4.012, "c": 7.245, "beta": 108.17}, "sites": [["Na", "1a", 0, 0, 0], ["Na", "1e", 0.5, 0.5, 0], ["Ca", "1f", 0, 0.5, 0.5], ["Hf", "1g", 0.5, 0, 0.5], ["Se", "2m", 0.2673, 0, 0.7269], ["Se", "2n", 0.2782, 0.5, 0.2782]], "relaxed_in": "r²SCAN", "before_relaxation": {"source": "a calculated one from the Alexandria database", "space_group": "P2/m", "cell": {"a": 7.115, "b": 4.028, "c": 7.322, "beta": 108}, "sites": [["Na", "1a", 0, 0, 0], ["Na", "1e", 0.5, 0.5, 0], ["Ca", "1f", 0, 0.5, 0.5], ["Hf", "1g", 0.5, 0, 0.5], ["Se", "2m", 0.2672, 0, 0.7257], ["Se", "2n", 0.2794, 0.5, 0.2799]]}}, "values": {"formation_energy_eV_per_atom": -1.702, "energy_above_hull_meV_per_atom": 31, "cohesive_energy_eV_per_atom": 4.29, "band_gap_eV": 1.2, "gap_is_direct": true, "least_direct_gap_eV": 1.2, "density_g_per_cm3": 4.93, "volume_Å3_per_atom": 24.43, "magnetic_order": "none", "formation_energy_with_spin_orbit_eV_per_atom": -1.7, "band_gap_with_spin_orbit_eV": 1.14, "least_direct_gap_with_spin_orbit_eV": 1.14, "dimensions_of_bonding": 3, "is_polar": false, "nearest_neighbours_Å": {"Hf–Se": 2.66, "Ca–Se": 2.89, "Na–Se": 2.92}, "neighbours": {"Na1": "6 Se (4 at 3.08 and 2 at 3.14 Å) [NaSe₆ octahedron, angles 81 to 99°]", "Na2": "6 Se (2 at 2.92 and 4 at 2.94 Å) [NaSe₆ octahedron, angles 81 to 99°]", "Ca": "6 Se (4 at 2.89 and 2 at 2.90 Å) [CaSe₆ octahedron, angles 83 to 97°]", "Hf": "6 Se (2 at 2.66 and 4 at 2.74 Å) [HfSe₆ octahedron, angles 86 to 94°]", "Se1": "1 Hf at 2.66 Å, 2 Ca at 2.89 Å and 3 Na (2 at 2.94 and 1 at 3.14 Å)", "Se2": "2 Hf at 2.74 Å, 1 Ca at 2.90 Å and 3 Na (1 at 2.92 and 2 at 3.08 Å)"}, "lowest_mixture_of_other_formulas": [{"formula": "Na2HfSe3", "space_group": "C2/m", "share_of_atoms": 0.75, "formation_energy_eV_per_atom": -1.535, "structure_is_by_analogy": true}, {"formula": "CaSe", "space_group": "Fm-3m", "share_of_atoms": 0.25, "formation_energy_eV_per_atom": -2.324, "structure_is_from": "the Materials Project"}], "energy_above_that_mixture_meV_per_atom": 31}, "notes_on_the_results": {"notes": ["Through its 6 Se, Na1 shares edges with 6 Na, 4 Ca and 2 Hf, and corners with 6 Hf. Through its 6 Se, Na2 shares edges with 6 Na, 2 Ca and 4 Hf, and corners with 6 Ca. Through its 6 Se, Ca shares edges with 6 Na, 2 Ca and 4 Hf, and corners with 6 Na. Through its 6 Se, Hf shares edges with 6 Na, 4 Ca and 2 Hf, and corners with 6 Na.", "No moments survive from a start with parallel spins.", "The band gap is direct, at Γ."]}, "run_times": {"relaxation_and_ground_state": ["The learned potential PET-MAD, first guess at the structure, which DFT may not use (8 atoms): 12 s on 4 vCPUs (AMD EPYC).", "r²SCAN single point, 3 runs (8 atoms): from 8 s (32 k-points) to 29 s (200 k-points) on 4 vCPUs (Intel Xeon), summing to 52 s.", "r²SCAN relaxation (8 atoms, 54 k-points, 5 steps): 21 s on 4 vCPUs (Intel Xeon).", "r²SCAN single point with band energies, 2 runs (8 atoms, 54 k-points): 10 s (bands at 5 k-points) and 27 s (bands at 114 k-points) on 4 vCPUs (Intel Xeon).", "r²SCAN+SOC single point with band energies (8 atoms, 32 k-points, bands at 12 k-points): 11 s on 16 vCPUs (Intel Xeon).", "Together these used 11 vCPU-minutes."]}}